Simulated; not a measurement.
{"material": "amorphous SiO₂/largely crystalline HfO₂ with an oxide layer of 75% Mo and 25% In", "family": "dipole layers between amorphous silica and largely crystalline hafnia", "design": {"dopant": "Mo", "codopant": "In", "share": 25}, "added_cations_1e14_per_cm2": {"In": 1.81, "Mo": 5.44}, "method": "Learned potentials made this structure. NEP89 quenched the two films, and PET-MAD relaxed them, and then, with every mass set to 25 u, melted the middle of the stack at 5000 K, held it at 3200 K for 4.5 ps, cooled it to 1400 K in 9 ps and then to 100 K, and relaxed it. r²SCAN at 500 eV (PAW, Γ point, dipole correction) then relaxed it for up to 12 steps, towards 0.12 eV/Å. Atoms tagged 0 stayed where the potentials put them, and those tagged 2 moved as one body. The undoped stacks' and crystalline oxides' values were calculated beforehand in the DFT code, with the same PAW files. A threshold shift is the vacuum step of a blank, which is the same stack with a layer of HfO₂, less this stack's.", "check_against_measurements": "This method missed its check: for six elements, differences between mean shifts were 0.32 V off, where 0.25 was allowed and predicting no change gives 0.44. That supports a large change's direction, and not its size. The other quantities are unchecked. No measured shift was compared for In. No measured shift was compared for Mo.", "limits": "There is no silicon channel, gate metal or fixed charge, and the layer was put at the interface by hand. The potentials have no explicit long-range electrostatics. PET-MAD's energies favour large dipoles more than r²SCAN's do, so it probably exaggerates differences between layers. The slab's free faces can set its gap. The melt's height is fixed by an assumed volume for each oxide, which the added thickness mostly repeats.", "note": "This is one small glass. Its step scatters from glass to glass by 0.6 to 1.2 V, depending on the layer, so only the mean of many is a prediction. A state's shares are as the DFT code divides it among the atoms, and another division would give other shares.", "zero_of_the_shifts": "The blank only adds HfO₂ to HfO₂, which should shift nothing, yet its vacuum step lies 0.26 ± 0.05 V from that of the stack with no layer, for an unknown cause. So the zero of these shifts is unsure by about that much, and those from the blank were mostly more negative than the measured ones.", "threshold_shift_of_all_cells_V": {"mean": -0.289, "standard_error": 0.073, "cells": 125, "mean_from_the_stack_with_no_layer": -0.028}, "r2SCAN": {"vacuum_step_hafnia_less_silica_eV": -1.105, "slab_gap_eV": 0.438, "highest_filled_state_shares": {"Si": 0.01, "O": 0.31, "Hf": 0.01, "Mo": 0.67, "In": 0.0}, "lowest_empty_state_shares": {"Si": 0.0, "O": 0.33, "Hf": 0.02, "Mo": 0.64, "In": 0.0}, "threshold_shift_V": -0.978, "largest_force_left_eV_per_angstrom": 0.704, "dopants": {"In": {"effective_coordination_number": 5.0, "oxygen_bond_angstrom": 2.11, "share_of_its_oxygens_on_Si": 0.3, "share_of_its_oxygens_on_Hf": 0.6}, "Mo": {"effective_coordination_number": 4.15, "oxygen_bond_angstrom": 1.821, "share_of_its_oxygens_on_Si": 0.17, "share_of_its_oxygens_on_Hf": 0.48}}, "Si_O_Si_bridges": 43, "oxygens_on_one_Si": 10, "O_O_bonds": 1}, "structure_from_the_learned_potentials": {"cell_angstrom": [10.5, 10.5, 30.0], "elements": "Si Si Si O O Si O Si O O O O O Si O Si O Si O O O Si O O Si O O O O O Si Si Si O Si Si O Si O O O O Si O Si O O O O O Si Si O O O Si Si O O O Si O O Si O O O O O O O O Hf O O O Hf O O O O O O O O O O O Hf Hf O O O O Hf O Hf Hf Hf Hf Hf O O O O Hf O Hf O Hf Hf O O O O Hf O O Hf O Hf Hf Hf O O Hf Hf O Hf Hf O O O O Hf O O O O O O O O O O O O O O O Mo Mo O O O O Mo O O In In Mo O O O O O O Mo O O O Mo", "tags": "10000010011110101010001000001111110011000001101000111111111011110110100012221221221222211111122111212121121212221121112221122111221221211122122111111111111111111111111111111", "positions_angstrom": [[4.628, 7.035, 11.657], [4.351, 6.326, 8.614], [2.448, 8.462, 7.765], [2.838, 4.144, 5.925], [7.627, 9.33, 5.067], [5.653, 1.527, 7.514], [4.197, 2.16, 14.826], [7.677, 0.293, 5.761], [6.146, 0.677, 6.195], [1.186, 3.161, 10.391], [10.032, 0.032, 11.564], [4.02, 6.548, 10.207], [1.554, 7.465, 17.065], [7.079, 5.138, 5.867], [8.686, 1.07, 9.611], [1.261, 4.443, 6.174], [3.025, 1.709, 9.21], [0.442, 7.311, 6.115], [5.259, 0.653, 8.806], [1.574, 8.473, 6.381], [0.241, 3.421, 5.373], [9.214, 2.897, 5.69], [6.992, 4.061, 10.717], [8.537, 1.519, 5.031], [8.112, 7.9, 5.697], [5.745, 7.101, 8.455], [7.882, 7.853, 7.318], [10.353, 6.924, 7.566], [0.633, 0.778, 9.204], [3.551, 0.32, 13.094], [0.045, 7.636, 9.056], [9.924, 10.484, 9.968], [7.367, 5.567, 11.114], [10.482, 6.487, 10.192], [7.291, 6.694, 8.307], [4.309, 4.074, 6.603], [3.359, 6.642, 12.656], [9.598, 1.126, 12.71], [3.362, 9.729, 8.113], [4.557, 2.524, 6.916], [8.149, 4.062, 5.306], [8.451, 0.153, 7.179], [8.473, 1.536, 8.048], [9.643, 8.98, 9.435], [3.75, 0.279, 9.233], [7.405, 5.312, 7.459], [1.507, 8.305, 9.066], [3.285, 7.091, 7.679], [7.002, 2.208, 8.117], [9.685, 7.836, 5.263], [4.478, 10.174, 11.898], [10.293, 6.066, 11.739], [7.821, 6.467, 9.802], [2.668, 2.888, 12.632], [0.847, 4.889, 12.251], [0.313, 1.176, 15.274], [3.051, 1.724, 13.709], [1.4, 2.993, 7.786], [4.242, 7.529, 17.303], [4.376, 4.826, 8.038], [1.224, 3.334, 11.992], [8.745, 5.668, 12.022], [5.664, 0.673, 11.571], [1.503, 2.163, 9.191], [0.984, 4.418, 7.794], [4.896, 8.6, 12.048], [3.46, 10.094, 10.635], [9.368, 2.627, 7.288], [2.091, 8.486, 14.37], [7.318, 6.586, 5.133], [1.026, 5.926, 5.537], [5.529, 4.662, 5.678], [1.349, 9.687, 20.801], [3.798, 6.292, 23.147], [6.286, 1.046, 24.906], [3.798, 9.791, 23.149], [6.518, 2.851, 20.866], [6.328, 6.292, 22.949], [1.081, 6.288, 22.97], [2.922, 6.012, 15.186], [6.285, 4.543, 24.903], [3.486, 1.038, 24.967], [2.483, 1.149, 20.703], [8.725, 8.04, 24.969], [1.04, 4.538, 24.926], [6.285, 8.048, 24.899], [9.055, 2.785, 23.155], [0.098, 6.228, 19.2], [6.698, 9.754, 20.892], [1.375, 6.315, 20.763], [9.329, 4.669, 17.36], [8.004, 2.984, 18.968], [9.536, 7.572, 17.275], [6.327, 9.799, 22.945], [2.337, 6.289, 24.55], [8.765, 1.127, 17.506], [4.158, 4.672, 19.58], [9.24, 4.582, 19.657], [10.173, 1.037, 23.45], [9.141, 1.146, 19.596], [7.578, 9.79, 24.534], [0.26, 9.552, 19.05], [1.082, 9.79, 22.969], [7.793, 8.019, 21.062], [5.218, 4.556, 21.328], [2.337, 2.787, 24.549], [3.27, 10.124, 16.318], [10.17, 4.536, 23.452], [5.312, 8.04, 21.335], [7.578, 6.29, 24.536], [2.337, 9.789, 24.55], [9.054, 9.788, 23.153], [7.77, 4.437, 21.106], [2.487, 8.027, 21.01], [6.33, 2.788, 22.947], [1.25, 2.747, 20.91], [5.037, 2.811, 19.414], [5.195, 1.061, 21.304], [7.578, 2.786, 24.536], [3.485, 8.039, 24.966], [4.916, 4.541, 23.43], [1.59, 9.402, 17.469], [6.705, 6.31, 20.905], [1.082, 2.783, 22.967], [3.801, 2.79, 23.151], [9.06, 8.01, 19.376], [4.149, 0.933, 19.549], [7.213, 8.203, 18.072], [4.915, 8.043, 23.428], [4.918, 1.041, 23.43], [10.464, 8.031, 21.173], [1.041, 8.04, 24.927], [8.724, 4.536, 24.967], [6.205, 8.709, 15.445], [10.171, 8.039, 23.452], [8.283, 9.872, 19.558], [10.46, 0.931, 21.228], [0.022, 2.791, 19.343], [1.042, 1.041, 24.927], [8.728, 1.036, 24.968], [10.496, 4.586, 21.304], [9.055, 6.289, 23.157], [3.484, 4.541, 24.965], [5.342, 9.821, 19.408], [0.514, 0.163, 16.484], [2.479, 4.336, 20.685], [0.295, 6.232, 15.117], [1.802, 1.534, 14.726], [8.125, 1.649, 12.599], [5.428, 1.026, 17.29], [10.474, 6.135, 16.856], [8.632, 2.811, 16.959], [10.081, 2.569, 15.766], [1.483, 5.004, 17.237], [5.41, 6.229, 19.385], [9.925, 0.454, 14.143], [1.904, 6.943, 13.802], [2.832, 6.284, 19.133], [4.107, 4.644, 17.446], [6.961, 2.085, 11.044], [4.13, 8.02, 19.568], [3.054, 5.989, 17.003], [7.264, 2.932, 16.022], [0.114, 2.393, 12.625], [6.689, 6.099, 16.209], [3.004, 1.874, 17.811], [2.803, 9.753, 19.064], [8.111, 6.194, 19.396], [3.96, 1.244, 16.459], [0.422, 7.264, 12.654], [6.068, 6.28, 11.832], [7.711, 1.24, 20.996], [6.16, 7.623, 16.76]]}, "structure_after_r2SCAN": {"cell_angstrom": [10.5, 10.5, 30.0], "elements": "Si Si Si O O Si O Si O O O O O Si O Si O Si O O O Si O O Si O O O O O Si Si Si O Si Si O Si O O O O Si O Si O O O O O Si Si O O O Si Si O O O Si O O Si O O O O O O O O Hf O O O Hf O O O O O O O O O O O Hf Hf O O O O Hf O Hf Hf Hf Hf Hf O O O O Hf O Hf O Hf Hf O O O O Hf O O Hf O Hf Hf Hf O O Hf Hf O Hf Hf O O O O Hf O O O O O O O O O O O O O O O Mo Mo O O O O Mo O O In In Mo O O O O O O Mo O O O Mo", "tags": "10000010011110101010001000001111110011000001101000111111111011110110100012221221221222211111122111212121121212221121112221122111221221211122122111111111111111111111111111111", "positions_angstrom": [[4.708, 6.882, 11.671], [4.351, 6.326, 8.614], [2.448, 8.462, 7.765], [2.838, 4.144, 5.925], [7.627, 9.33, 5.067], [5.653, 1.527, 7.514], [4.39, 2.101, 14.888], [7.677, 0.293, 5.761], [6.146, 0.677, 6.195], [1.16, 2.97, 10.468], [10.209, 0.023, 11.506], [4.057, 6.491, 10.204], [2.651, 7.262, 17.207], [7.079, 5.138, 5.867], [8.732, 1.055, 9.606], [1.261, 4.443, 6.174], [3.039, 1.657, 9.233], [0.442, 7.311, 6.115], [5.279, 0.618, 8.772], [1.574, 8.473, 6.381], [0.241, 3.421, 5.373], [9.214, 2.897, 5.69], [7.302, 3.957, 10.783], [8.537, 1.519, 5.031], [8.112, 7.9, 5.697], [5.745, 7.101, 8.455], [7.882, 7.853, 7.318], [10.353, 6.924, 7.566], [0.643, 0.715, 9.074], [3.93, 0.294, 13.079], [0.067, 7.606, 9.079], [9.973, 10.451, 9.931], [7.532, 5.516, 11.125], [10.593, 6.468, 10.218], [7.291, 6.694, 8.307], [4.309, 4.074, 6.603], [3.516, 6.405, 12.671], [9.784, 0.954, 12.796], [3.362, 9.729, 8.113], [4.557, 2.524, 6.916], [8.149, 4.062, 5.306], [8.451, 0.153, 7.179], [8.473, 1.536, 8.048], [9.64, 8.94, 9.437], [3.795, 0.243, 9.248], [7.405, 5.312, 7.459], [1.51, 8.315, 9.06], [3.285, 7.091, 7.679], [7.002, 2.208, 8.117], [9.685, 7.836, 5.263], [4.71, 10.048, 11.855], [10.47, 6.036, 11.787], [7.881, 6.418, 9.771], [2.78, 2.766, 12.669], [0.925, 4.763, 12.232], [0.612, 0.848, 15.276], [3.29, 1.619, 13.735], [1.432, 3.001, 7.822], [5.22, 7.303, 17.336], [4.376, 4.826, 8.038], [1.307, 3.203, 12.066], [8.888, 5.732, 12.032], [5.958, 0.43, 11.415], [1.511, 2.099, 9.193], [0.984, 4.418, 7.794], [5.001, 8.457, 12.027], [3.605, 10.047, 10.655], [9.368, 2.627, 7.288], [2.33, 8.361, 14.511], [7.318, 6.586, 5.133], [1.026, 5.926, 5.537], [5.529, 4.662, 5.678], [2.194, 9.524, 20.891], [4.663, 6.072, 23.232], [7.151, 0.826, 24.992], [4.664, 9.572, 23.234], [7.367, 2.638, 20.918], [7.193, 6.073, 23.035], [1.946, 6.068, 23.056], [3.859, 5.888, 15.153], [7.15, 4.324, 24.989], [4.351, 0.818, 25.052], [3.322, 0.909, 20.778], [9.59, 7.82, 25.055], [1.905, 4.319, 25.012], [7.15, 7.829, 24.985], [9.92, 2.565, 23.24], [0.995, 5.942, 19.315], [7.45, 9.568, 20.961], [2.275, 6.092, 20.85], [10.167, 4.389, 17.527], [8.758, 2.81, 19.216], [10.845, 7.709, 17.472], [7.192, 9.579, 23.031], [3.202, 6.069, 24.635], [9.413, 1.018, 17.71], [5.009, 4.464, 19.594], [10.073, 4.352, 19.804], [11.038, 0.817, 23.535], [9.97, 0.881, 19.706], [8.443, 9.57, 24.62], [0.93, 9.626, 19.252], [1.947, 9.57, 23.054], [8.587, 7.841, 21.162], [6.044, 4.328, 21.391], [3.202, 2.568, 24.635], [3.598, 10.049, 16.384], [11.035, 4.317, 23.538], [6.107, 7.831, 21.401], [8.443, 6.07, 24.622], [3.202, 9.57, 24.636], [9.92, 9.568, 23.238], [8.604, 4.254, 21.263], [3.313, 7.863, 21.108], [7.195, 2.568, 23.032], [2.09, 2.532, 20.992], [5.859, 2.559, 19.458], [6.011, 0.811, 21.344], [8.443, 2.566, 24.621], [4.35, 7.819, 25.051], [5.782, 4.322, 23.516], [2.017, 9.162, 17.541], [7.543, 6.093, 20.984], [1.947, 2.564, 23.053], [4.666, 2.571, 23.236], [9.868, 7.86, 19.516], [4.937, 0.717, 19.542], [8.208, 7.91, 18.043], [5.78, 7.823, 23.514], [5.783, 0.822, 23.515], [11.298, 7.825, 21.231], [1.906, 7.821, 25.012], [9.589, 4.316, 25.053], [7.074, 8.847, 15.585], [11.036, 7.82, 23.537], [8.968, 9.664, 19.613], [11.303, 0.741, 21.381], [0.818, 2.555, 19.472], [1.907, 0.821, 25.012], [9.593, 0.816, 25.054], [11.365, 4.352, 21.419], [9.92, 6.069, 23.243], [4.349, 4.321, 25.05], [6.114, 9.596, 19.424], [0.897, -0.133, 16.492], [3.33, 4.081, 20.722], [1.15, 5.989, 15.248], [2.053, 1.235, 14.668], [8.276, 1.397, 12.741], [5.873, 0.797, 17.236], [11.424, 5.981, 17.196], [9.278, 2.716, 17.134], [10.429, 2.279, 15.716], [2.449, 4.833, 17.28], [6.295, 5.993, 19.447], [10.189, 0.16, 14.14], [2.119, 6.811, 13.928], [3.73, 6.087, 19.325], [5.017, 4.528, 17.465], [7.164, 2.002, 11.208], [4.922, 7.82, 19.579], [3.979, 5.864, 16.88], [7.768, 2.973, 16.459], [0.212, 2.29, 12.772], [7.556, 6.157, 15.885], [3.584, 1.799, 17.968], [3.48, 9.524, 19.036], [9.011, 6.015, 19.537], [4.354, 1.134, 16.522], [0.672, 7.174, 12.708], [6.161, 6.131, 11.779], [8.541, 1.001, 21.131], [7.078, 7.572, 16.709]]}, "run_times": ["melt and quench of 2 cells with the learned potential PET-MAD, 64 runs (173 atoms): 3,303 to 6,552 s each on 4 vCPUs (AMD EPYC).", "r²SCAN relaxation, 128 runs (173 atoms): 122 to 1,024 s each on 16 vCPUs (AMD EPYC, Intel Xeon).", "HSE06 single point, 3 runs (173 atoms): 577 to 1,211 s each on 16 vCPUs (AMD EPYC, Intel Xeon)."]}